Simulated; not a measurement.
{"formula": "Ca3Mg8Zn3", "space_group": "Immm", "property": "Bader charges", "method": {"name": "r²SCAN, with Bader's analysis of the density", "program": "our DFT code", "known_error": "In our tests on over 100 crystals, our DFT code's and VASP's mean charges of an element differed by 0.01 e in the median, and by about 0.3 e at most, in perchlorates, where our DFT code's match a calculation with all the electrons."}, "notes": ["Sites are numbered by element in the order of the structure's list, and are given only where an element's atoms differ by 0.05 e or more.", "A Bader charge is not an oxidation state: in a salt it's usually smaller, and in an alloy it also counts how the atoms share the space.", "Our own script averages the atoms' charges, and gives any maximum of the density on a bond between two like atoms of a non-metal or metalloid to those atoms.", "Electrons between the atoms, as in an electride, count as an atom's unless the density has a maximum there."], "structure": {"cell": {"a": 4.834, "b": 10.836, "c": 12.981}, "sites": [["Ca", "2a", 0, 0, 0], ["Ca", "4i", 0, 0, 0.2957], ["Mg", "8l", 0, 0.2952, 0.1233], ["Mg", "8l", 0, 0.357, 0.3616], ["Zn", "2d", 0.5, 0, 0.5], ["Zn", "4h", 0, 0.1526, 0.5]], "relaxed_in": "r²SCAN", "starting_structure": "a calculated one from the Alexandria database"}, "values": {"mean_charges_e": {"Ca": 1.28, "Mg": 0.31, "Zn": -2.11}, "charges_of_unlike_sites_e": {"Ca1": 1.23, "Ca2": 1.3, "Mg1": 0.64, "Mg2": -0.02, "Zn1": -1.45, "Zn2": -2.45}, "mean_basin_volumes_Å3": {"Ca": 16.8, "Mg": 21.7, "Zn": 38.6}}, "ground_state": {"method": "r²SCAN", "program": "our DFT code", "energy_above_hull_meV_per_atom": 103, "magnetic_order": "none"}, "run_times": {"this_property": ["Our DFT code, r²SCAN single point with Bader charges (14 atoms, 288 k-points): 12 s on 16 vCPUs (AMD EPYC)."]}}